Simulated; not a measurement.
{"formula": "Y3Ir2Si", "space_group": "Pnma", "property": "Bader charges", "method": {"name": "r²SCAN, with Bader's analysis of the density", "program": "our DFT code", "known_error": "In our tests on over 100 crystals, our DFT code's and VASP's mean charges of an element differed by 0.01 e in the median, and by about 0.3 e at most, in perchlorates, where our DFT code's match a calculation with all the electrons."}, "notes": ["Sites are numbered by element in the order of the structure's list, and are given only where an element's atoms differ by 0.05 e or more.", "A Bader charge is not an oxidation state: in a salt it's usually smaller, and in an alloy it also counts how the atoms share the space.", "Our own script averages the atoms' charges, and gives any maximum of the density on a bond between two like atoms of a non-metal or metalloid to those atoms.", "Electrons between the atoms, as in an electride, count as an atom's unless the density has a maximum there.", "The values leave out spin–orbit coupling."], "values": {"mean_charges_e": {"Y": 1.64, "Ir": -2.59, "Si": 0.26}, "charges_of_unlike_sites_e": {"Y1": 1.65, "Y2": 1.6, "Y3": 1.66, "Ir1": -2.46, "Ir2": -2.71}, "mean_basin_volumes_Å3": {"Y": 16.6, "Ir": 34.1, "Si": 16.6}}, "structure": {"cell": {"a": 11.443, "b": 3.914, "c": 12.031}, "sites": [["Y", "4c", 0.0599, 0.25, 0.1151], ["Y", "4c", 0.1947, 0.25, 0.8067], ["Y", "4c", 0.3731, 0.25, 0.0548], ["Ir", "4c", 0.303, 0.25, 0.4773], ["Ir", "4c", 0.4763, 0.25, 0.8135], ["Si", "4c", 0.1238, 0.25, 0.3602]], "relaxed_in": "r²SCAN", "starting_structure": "a calculated one from the Alexandria database"}, "ground_state": {"method": "r²SCAN", "program": "our DFT code", "energy_above_hull_meV_per_atom": 85, "magnetic_order": "none"}, "run_times": {"this_property": ["Our DFT code, r²SCAN single point with Bader charges (24 atoms, 162 k-points): 61 s on 16 vCPUs (Intel Xeon)."]}}